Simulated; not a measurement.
{"formula": "NaAg2TcBr8", "space_group": "P2/m", "property": "Bader charges", "method": {"name": "r²SCAN+rVV10, with Bader's analysis of the density", "program": "our DFT code", "known_error": "In our tests on over 100 crystals, our DFT code's and VASP's mean charges of an element differed by 0.01 e in the median, and by about 0.3 e at most, in perchlorates, where our DFT code's match a calculation with all the electrons."}, "notes": ["Sites are numbered by element in the order of the structure's list, and are given only where an element's atoms differ by 0.05 e or more.", "A Bader charge is not an oxidation state: in a salt it's usually smaller, and in an alloy it also counts how the atoms share the space.", "Our own script averages the atoms' charges, and gives any maximum of the density on a bond between two like atoms of a non-metal or metalloid to those atoms.", "Electrons between the atoms, as in an electride, count as an atom's unless the density has a maximum there.", "The remaining notes are on the crystal's structure and ground state.", "Without a U, r²SCAN+rVV10 can turn an insulating oxide or halide with moments into a metal.", "r²SCAN+rVV10 can give a metal moments that are too large, or that the real one lacks, and can choose the wrong order."], "structure": {"cell": {"a": 6.857, "b": 7.956, "c": 6.59, "beta": 114.29}, "sites": [["Na", "1a", 0, 0, 0], ["Ag", "2j", 0.5, 0.2279, 0], ["Tc", "1b", 0, 0.5, 0], ["Br", "2m", 0.2436, 0, 0.7277], ["Br", "2n", 0.2301, 0.5, 0.781], ["Br", "4o", 0.237, 0.2812, 0.2596]], "relaxed_in": "r²SCAN+rVV10", "starting_structure": "a calculated one from the Alexandria database"}, "values": {"mean_charges_e": {"Na": 0.87, "Ag": 0.59, "Tc": 1.42, "Br": -0.43}, "charges_of_unlike_sites_e": {"Br1": -0.43, "Br2": -0.37, "Br3": -0.47}, "mean_basin_volumes_Å3": {"Na": 9.1, "Ag": 19.2, "Tc": 13.8, "Br": 33.2}}, "ground_state": {"method": "r²SCAN+rVV10", "program": "our DFT code", "energy_above_hull_meV_per_atom": 11, "magnetic_order": "antiferromagnetic"}, "notes_on_the_results": {"notes": ["The remaining notes are on the crystal's structure and ground state.", "The ground state's Fermi level lies about 0.2 eV below a gap of about 0.7 eV, with 2 holes between them for every 24 atoms."]}, "run_times": {"this_property": ["Our DFT code, r²SCAN+rVV10 single point with Bader charges (24 atoms, 140 k-points, spin-polarised): 39 s on 16 vCPUs (AMD EPYC)."]}}